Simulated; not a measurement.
{"material": "amorphous Ge₄₄In₁₁Se₂₆Te₁₉", "family": "selector and phase-change alloys", "design": {"base": "Ge", "second": "Se", "second_percent": 26, "third": "In", "third_percent": 11, "fourth": "Te", "fourth_percent": 19}, "nominal_atomic_percent": {"Ge": 44.0, "In": 11.0, "Se": 26.0, "Te": 19.0}, "method": "One cell of this glass, which learned potentials quenched from the melt and DFT then relaxed. One cell's values scatter about the glass's. The melts were cooled under a load, which was chosen to bring six trial glasses near their measured densities. So fast a quench leaves more disorder than a real glass has, and the composition may really crystallise or unmix. VASP then calculated the cells in r²SCAN+rVV10 at one k-point, without spin. A learned potential proposes how the ions follow a strain or a field, and directions in which it slides are pinned. That can leave one cell's modulus a fifth too high. The moduli are Voigt's averages, an upper bound. Neighbours are counted within 0.4 Å of the sum of their covalent radii but not across four-membered rings, and their means are over the atoms. The mean bond length averages each kind of bond's median. The formation energy is from the elements' crystals and molecules, with no correction. The electrons' responses are plain r²SCAN's. The spectrum is of independent electrons on a finer mesh, with the empty bands raised by HSE06's shift. Tauc's line is fitted where α is 100,000 to 400,000 per cm. The index is at 1550 nm, from that spectrum alone. The index leaves out the defects' absorption, below the Tauc gap or under 0.25 eV in r²SCAN. A nearly gapless cell's index can be a fifth from the others'.", "check_against_measurements": {"summary": "Against measurements on chalcogenide films and glasses, this method's mean error, and its root-mean-square error in a change, were: density 3% low and 4% (32 cases, and 1 with no value); Young's modulus 14% low and 20% (32 cases); index 7% high and 11% (18 cases); dielectric constant κ 4% high and 24% (8 cases, and 2 with no value); Tauc gap 22% low and 29% (27 cases). Over amorphous materials of all sorts, they were 1% high and 2% for 50 bond lengths, and 1% high and 13% for 53 coordination numbers. Between like materials the Tauc gap did no better than predicting no change. There were too few cases to judge dielectric constant κ. No formation energy or thermal conductivity was compared.", "properties": {"density": {"bar": "met", "least_change_taken_as_resolved": "10%"}, "Young's modulus": {"bar": "missed, with an error in a change of 20%, against a bar of 13% and 44% for predicting no change", "least_change_taken_as_resolved": "22%"}, "refractive index": {"bar": "missed, with an error in a change of 11%, against a bar of 3.5% and 22% for predicting no change", "least_change_taken_as_resolved": "13%"}, "mean bond length": {"bar": "missed, with an error in a change of 2.7% among films, against a bar of 2% and 22% for predicting no change", "least_change_taken_as_resolved": "4%"}, "mean coordination number": {"bar": "missed, with an error in a change of 13% (15% among films), against a bar of 10% and 69% for predicting no change", "least_change_taken_as_resolved": "17%"}}, "failed": {"Tauc gap, between like materials": "an error in a change of 29%, against a bar of 9% and 24% for predicting no change"}}, "atoms_in_the_cell": {"Ge": 44, "In": 12, "Se": 26, "Te": 19}, "density_g_per_cm3": 5.259, "youngs_modulus_gpa": 35.196, "mean_coordination": 3.327, "mean_bond_length_angstrom": 2.623, "formation_energy_ev_per_atom": -0.097, "bulk_modulus_gpa": 26.812, "shear_modulus_gpa": 13.736, "failures": [], "structure_from_the_learned_potential": {"cubic_cell_side_angstrom": 14.159, "positions_angstrom": {"Ge": [[1.009, 10.649, 4.868], [8.38, 3.674, 3.06], [8.516, 5.1, 6.79], [6.711, 3.356, 7.827], [1.384, 1.295, 1.763], [12.419, 4.777, 8.258], [3.418, 1.948, 8.701], [11.219, 0.522, 5.37], [13.128, 0.998, 2.274], [11.513, 1.973, 0.692], [6.575, 12.049, 0.875], [7.741, 5.816, 13.97], [10.873, 11.451, 3.404], [0.812, 0.971, 5.501], [6.213, 1.663, 9.753], [8.117, 7.229, 8.183], [12.008, 4.307, 4.269], [4.862, 7.803, 11.035], [4.512, 4.585, 2.059], [12.899, 7.456, 5.444], [7.21, 7.112, 10.501], [7.87, 0.458, 13.085], [12.979, 1.967, 4.47], [0.602, 12.788, 6.359], [10.34, 10.108, 1.306], [5.981, 7.24, 3.297], [10.664, 3.939, 2.126], [9.331, 13.68, 4.017], [4.57, 9.489, 3.276], [13.867, 10.071, 14.104], [8.145, 1.77, 4.647], [7.115, 8.314, 13.723], [2.782, 3.152, 0.915], [7.17, 10.87, 9.974], [6.73, 4.021, 1.249], [10.188, 5.84, 0.575], [12.696, 8.214, 11.082], [1.542, 2.62, 7.145], [8.71, 13.663, 8.259], [6.303, 1.786, 0.303], [7.937, 10.027, 1.198], [11.114, 5.797, 6.352], [0.816, 13.899, 10.106], [0.266, 12.554, 13.59]], "In": [[3.672, 12.925, 3.079], [4.5, 4.185, 4.677], [3.098, 6.432, 0.74], [5.072, 3.814, 11.308], [13.153, 8.236, 1.905], [12.611, 4.526, 11.668], [12.33, 13.295, 11.44], [11.08, 10.344, 8.131], [1.626, 10.148, 10.617], [9.505, 10.446, 5.804], [2.378, 6.969, 5.042], [10.95, 1.239, 9.667]], "Se": [[6.578, 12.629, 12.704], [2.062, 12.437, 11.787], [1.125, 4.72, 0.333], [2.621, 1.117, 3.883], [2.133, 12.947, 8.232], [8.114, 5.681, 4.381], [9.519, 11.762, 9.81], [1.915, 4.323, 5.347], [13.291, 10.356, 9.722], [4.991, 6.763, 5.533], [4.99, 9.15, 13.0], [8.557, 8.593, 11.812], [0.772, 8.512, 12.549], [8.383, 1.592, 11.084], [2.231, 13.46, 0.789], [4.421, 10.962, 1.291], [1.888, 1.929, 10.611], [13.427, 2.61, 7.988], [8.118, 12.736, 5.921], [10.705, 4.124, 9.857], [13.69, 6.042, 3.547], [12.091, 6.373, 13.426], [5.888, 2.17, 5.79], [10.413, 7.741, 2.122], [7.585, 4.982, 11.658], [12.619, 9.621, 4.265]], "Te": [[3.932, 11.18, 5.289], [7.063, 9.508, 7.476], [2.094, 8.438, 2.528], [3.768, 9.201, 9.152], [9.834, 2.415, 6.644], [11.425, 10.39, 13.095], [6.079, 13.307, 8.809], [13.204, 12.543, 2.591], [10.064, 13.949, 0.184], [0.051, 6.0, 9.803], [4.066, 1.756, 13.07], [3.292, 5.974, 12.023], [6.237, 0.167, 2.403], [13.2, 2.074, 12.812], [4.452, 4.619, 8.581], [12.289, 13.115, 7.272], [0.89, 8.557, 6.788], [10.638, 7.597, 8.813], [7.52, 9.566, 3.735]]}}, "structure_relaxed_by_dft": {"cubic_cell_side_angstrom": 14.191, "positions_angstrom": {"Ge": [[1.19, 10.849, 4.772], [8.481, 3.602, 2.951], [8.45, 5.128, 6.648], [6.852, 3.462, 7.922], [1.35, 1.242, 1.87], [12.343, 5.023, 8.35], [3.374, 2.031, 8.634], [11.235, 0.513, 5.47], [13.106, 0.974, 2.346], [11.612, 2.01, 0.696], [6.897, 12.214, 0.972], [7.954, 5.702, 13.919], [10.81, 11.375, 3.407], [0.758, 0.997, 5.588], [6.376, 1.627, 9.754], [7.911, 7.16, 8.194], [11.859, 4.347, 4.469], [4.678, 7.574, 11.19], [4.659, 4.612, 1.975], [12.895, 7.744, 5.686], [6.998, 6.983, 10.508], [7.893, 0.408, 12.974], [12.953, 1.994, 4.538], [0.577, 12.83, 6.419], [10.289, 9.994, 1.309], [6.168, 6.933, 3.134], [10.807, 3.937, 2.142], [9.389, 13.675, 4.075], [4.665, 9.567, 3.158], [13.869, 10.13, 14.159], [8.173, 1.772, 4.62], [7.198, 8.064, 13.833], [2.833, 3.063, 1.058], [7.082, 10.939, 10.016], [6.873, 3.969, 1.124], [10.351, 5.857, 0.635], [12.766, 8.279, 11.126], [1.551, 2.833, 7.069], [8.758, 13.635, 8.285], [6.348, 1.757, 0.192], [7.878, 9.939, 1.08], [10.921, 6.245, 6.626], [0.671, 14.031, 10.112], [0.145, 12.623, 13.616]], "In": [[3.886, 13.023, 3.018], [4.63, 4.193, 4.615], [3.198, 6.353, 0.562], [5.059, 3.581, 11.255], [13.349, 8.244, 1.977], [12.82, 4.613, 11.774], [11.751, 13.221, 11.838], [11.056, 10.375, 8.022], [1.553, 10.392, 10.522], [9.375, 10.368, 5.75], [2.402, 7.015, 4.907], [11.831, 1.349, 9.804]], "Se": [[6.797, 12.514, 12.683], [1.963, 12.621, 11.824], [1.134, 4.621, 0.554], [2.582, 1.028, 3.993], [2.028, 12.876, 8.342], [8.29, 5.762, 4.058], [9.505, 11.677, 9.842], [2.016, 4.335, 5.117], [13.212, 10.391, 9.735], [5.067, 6.777, 5.389], [4.878, 8.554, 13.411], [8.308, 8.56, 11.765], [0.777, 8.647, 12.486], [8.584, 1.382, 10.936], [2.065, 13.38, 0.893], [4.629, 11.181, 1.224], [1.8, 2.041, 10.508], [13.379, 2.94, 7.675], [8.062, 12.725, 5.901], [10.851, 4.172, 10.047], [13.594, 6.155, 3.895], [12.321, 6.425, 13.612], [5.979, 2.27, 5.879], [10.615, 7.735, 2.207], [7.541, 4.871, 11.61], [12.728, 9.767, 4.241]], "Te": [[4.045, 11.264, 5.229], [6.988, 9.514, 7.479], [2.114, 8.364, 2.345], [3.861, 9.266, 9.424], [9.817, 2.345, 6.755], [11.391, 10.31, 13.137], [6.044, 13.333, 8.77], [13.027, 12.569, 2.427], [10.008, 14.09, 0.284], [0.082, 6.119, 9.795], [4.012, 1.716, 13.193], [3.102, 5.65, 11.921], [5.936, 0.818, 2.602], [13.315, 2.067, 12.854], [4.483, 4.638, 8.516], [12.272, 13.2, 7.391], [1.159, 8.808, 6.691], [10.406, 7.648, 8.961], [7.462, 9.345, 3.626]]}}, "run_times": ["melt and quench on a learned NEP in LAMMPS, and an anneal on PET-MAD-S 1.6, 6 runs (95 to 101 atoms): 986 to 1,119 s each on 4 vCPUs (AMD EPYC).", "r²SCAN+rVV10 relaxation in VASP, 6 runs (95 to 101 atoms): 475 to 1,009 s each on 16 vCPUs (AMD EPYC).", "r²SCAN response to a field in VASP, 2 runs (95 to 101 atoms): 1,806 to 2,354 s each on 16 vCPUs (AMD EPYC).", "r²SCAN+rVV10 force constants in VASP, 2 runs (95 to 101 atoms): 493 to 784 s each on 16 vCPUs (AMD EPYC, Intel Xeon).", "r²SCAN+rVV10 elastic constants in VASP, 6 runs (95 to 101 atoms): 633 to 2,780 s each on 16 vCPUs (AMD EPYC, Intel Xeon).", "HSE06 levels in VASP, 4 runs (95 to 101 atoms): 131 to 185 s each on 16 vCPUs (AMD EPYC).", "r²SCAN optical spectrum in VASP, 4 runs (95 to 101 atoms): 354 to 544 s each on 16 vCPUs (AMD EPYC).", "r²SCAN response to a field in VASP, with no result, 2 runs: 88 to 4,293 s each on 16 vCPUs (AMD EPYC)."]}